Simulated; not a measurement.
{"formula": "VPtGa", "space_group": "P2_1/m", "property": "relaxed structure and formation energy", "method": {"name": "r²SCAN", "program": "our DFT code", "known_error": "On magnetic metals in our tests, it missed measured formation enthalpies by 0.08 eV per atom and volumes by 2% on average. Its competing phases and elements may have used any of our builds. Put on one zero, their energies agreed within 0.13 meV per atom in nine of ten, but about one magnetic run in fifty ended in another state."}, "notes": ["A learned potential took the relaxation's first steps, and DFT finished it. No distortion of lower symmetry was looked for, except any that an order of spins or orbitals brings, so the crystal may be unstable against one.", "The values with spin–orbit coupling rest on a further run, with no atom moved and the spins started along c. All the others leave it out. In our tests on six compounds, our DFT code and VASP differed by 0.01 eV per atom on average in the coupling's effect on the formation energy.", "The hull is built from a list of measured and predicted phases of these elements, in the same method. Most of those were relaxed by a learned potential and then loosely by DFT, which in a few left the potential's cell as it was.", "In our tests the cohesive energies of 22 transition metals missed by 0.4 eV per atom on average, and a compound carries its elements' errors in proportion.", "The states at the Fermi level are averaged over about 0.1 eV.", "The formation energy is relative to bcc V, fcc Pt and α-Ga."], "caution": "Some of these results are doubtful; see the notes after them.", "structure": {"cell": {"a": 3.805, "b": 3.595, "c": 6.52, "beta": 100.7}, "sites": [["V", "2e", 0.248, 0.25, 0.0039], ["Pt", "2e", 0.6555, 0.25, 0.6763], ["Ga", "2e", 0.8517, 0.25, 0.3182]], "relaxed_in": "r²SCAN", "before_relaxation": {"source": "a calculated one from the Alexandria database", "space_group": "P2_1/m", "cell": {"a": 3.829, "b": 3.561, "c": 6.586, "beta": 100.71}, "sites": [["V", "2e", 0.2455, 0.25, 0.004], ["Pt", "2e", 0.6555, 0.25, 0.6784], ["Ga", "2e", 0.8494, 0.25, 0.316]]}}, "values": {"formation_energy_eV_per_atom": -0.571, "energy_above_hull_meV_per_atom": 59, "cohesive_energy_eV_per_atom": 4.97, "band_gap_eV": 0.0, "states_at_fermi_level_per_eV_per_atom": 0.44, "unenhanced_sommerfeld_coefficient_mJ_per_K2_per_mol_of_atoms": 1.04, "density_g_per_cm3": 11.97, "volume_Å3_per_atom": 14.61, "magnetic_order": "antiferromagnetic", "kind_of_order_is_decided_in_this_method": true, "net_moment_μB_per_formula_unit": 0.0, "formation_energy_with_spin_orbit_eV_per_atom": -0.555, "band_gap_with_spin_orbit_eV": 0.0, "states_at_fermi_level_with_spin_orbit_per_eV_per_atom": 0.45, "dimensions_of_bonding": 3, "is_polar": false, "nearest_neighbours_Å": {"Pt–Ga": 2.58, "V–V": 2.6}, "neighbours": {"V": "4 V (2 at 2.60 and 2 at 2.64 Å), 4 Pt (2 at 2.73, 1 at 2.80 and 1 at 2.86 Å) and 4 Ga (2 at 2.74, 1 at 2.76 and 1 at 2.78 Å) [cuboctahedron]", "Pt": "5 Ga (1 at 2.58, 2 at 2.59 and 2 at 2.64 Å), 4 V (2 at 2.73, 1 at 2.80 and 1 at 2.86 Å) and 2 Pt at 2.98 Å", "Ga": "5 Pt (1 at 2.58, 2 at 2.59 and 2 at 2.64 Å), 4 V (2 at 2.74, 1 at 2.76 and 1 at 2.78 Å) and 2 Ga at 3.02 Å"}, "lowest_mixture_of_other_formulas": [{"formula": "PtGa2", "space_group": "Fm-3m", "share_of_atoms": 0.5, "formation_energy_eV_per_atom": -0.63, "structure_is_from": "the Materials Project"}, {"formula": "V3Pt", "space_group": "Pm-3n", "share_of_atoms": 0.333, "formation_energy_eV_per_atom": -0.492, "structure_is_from": "the Materials Project"}, {"formula": "VPt", "space_group": "Pmma", "share_of_atoms": 0.167, "formation_energy_eV_per_atom": -0.678, "structure_is_from": "the Materials Project"}], "energy_above_that_mixture_meV_per_atom": 21}, "notes_on_the_results": {"notes": ["The crystal lies 59 meV per atom above another structure of this formula, one built by analogy with a form of MnPtGa, in space group P6_3/mmc. That structure has a formation energy of −0.630 eV per atom and 14.8 Å³ per atom, and is listed with 6 atoms in its primitive cell. On its own mesh of k-points, that structure's gap is zero in r²SCAN.", "Only some starts reach its moments, and DFT often gives such a metal moments that the real one lacks, so this one's may not be real."]}, "run_times": {"relaxation_and_ground_state": ["The learned potential PET-OMat, first guess at the structure, which DFT may not use (6 atoms): 10 s on 4 vCPUs (AMD EPYC).", "Our DFT code, r²SCAN single point, 19 runs (6 atoms): from 9 s (360 k-points, light settings) to 24 s (1,008 k-points) on 4 vCPUs (AMD EPYC), summing to 5.0 min.", "Our DFT code, r²SCAN single point, 16 runs (12 atoms, spin-polarised): from 11 s (196 k-points, light settings) to 24 s (200 k-points, light settings) on 16 vCPUs (AMD EPYC), summing to 4.2 min.", "Our DFT code, r²SCAN relaxation, 4 runs: from 12 s (6 atoms, 432 k-points, 8 steps) to 39 s (12 atoms, 240 k-points, spin-polarised, 8 steps) on 16 vCPUs (AMD EPYC), summing to 79 s.", "Our DFT code, r²SCAN single point with band energies (12 atoms, 528 k-points, bands at 367 k-points, spin-polarised): 36 s on 16 vCPUs (AMD EPYC).", "Our DFT code, r²SCAN single point with density of states (12 atoms, 96 k-points, 768-point k-mesh for the density of states, spin-polarised): 20 s on 16 vCPUs (AMD EPYC).", "Our DFT code, r²SCAN+SOC single point with density of states (12 atoms, 96 k-points, 768-point k-mesh for the density of states): 77 s on 16 vCPUs (AMD EPYC).", "Together these used 2.4 vCPU-hours."]}}